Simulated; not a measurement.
{"formula": "Zr3Fe", "space_group": "C2/m", "property": "surface energy and work function", "of": {"face": "(0 0 1)", "termination": "Zr, with Zr at 1.56 Å and Fe at 1.77 Å beneath it as cut"}, "method": {"name": "r²SCAN on a slab", "program": "dft", "known_error": "In our r²SCAN tests on four faces of Fe and Ni, work functions were 0.25 to 1.0 eV too low, and Fe's mean surface energy matched measurement; other magnets' are untested."}, "notes": ["The slab was started in the crystal's magnetic order, and no other was tried at the face.", "The surface stress is rough: in our test on one face of a metal, it went from 0.8 to 1.9 N/m with the mesh and the thickness.", "The moments are sizes, for each element's outermost atoms, however deep those lie. Each is within a sphere whose radius is about 0.4 of its atom's shortest bond, so a change in that bond at the face changes the value by that alone.", "The cut breaks 38.3 Zr–Zr (3.17 to 3.27 Å) and 10.9 Zr–Fe (3.23 Å) bonds per nm², for the two new faces together.", "The slab is bare and stoichiometric. A learned potential (PET-OMat) chose its cut and starting positions, from which r²SCAN relaxed it. A reconstruction may have been missed, and no other thickness was tried.", "The remaining notes are on the crystal's structure and ground state.", "r²SCAN puts the magnetic metals Cr, Fe and Co too low in energy beside many of their compounds, so one that has been made can seem unstable, most of all where that element is among its competing phases.", "r²SCAN can give a metal moments that are too large, or that the real one lacks, and can choose the wrong order."], "caution": "The crystal's structure or ground state is in some doubt; see the notes after the results.", "structure": {"cell": {"a": 11.049, "b": 3.307, "c": 8.852, "beta": 91.86}, "sites": [["Zr", "4i", 0.0717, 0, 0.2599], ["Zr", "4i", 0.3594, 0, 0.4363], ["Zr", "4i", 0.3662, 0, 0.0535], ["Fe", "4i", 0.2381, 0, 0.7634]], "relaxed_in": "r²SCAN", "starting_structure": "a measured one from the Crystallography Open Database", "slab": {"atoms": 32, "thickness_A": 17.7, "surface_cell": {"a": 3.31, "b": 11.05, "gamma": 90.0}}}, "values": {"surface_energy_J_per_m2": 1.71, "work_function_eV": 3.1, "tensile_surface_stress_averaged_over_directions_N_per_m": 0.9, "outer_atoms_move_out_from_slab_middle_A": {"Zr": -0.21}, "moment_within_spheres_of_topmost_atoms_μB": {"Fe": 1.47}, "their_moment_within_spheres_in_the_crystal_μB": {"Fe": 1.71}}, "ground_state": {"method": "r²SCAN", "program": "dft", "energy_above_hull_meV_per_atom": 77, "magnetic_order": "antiferromagnetic"}, "notes_on_the_results": {"notes": ["Another cut of this face gives 1.76 J/m².", "The remaining notes are on the crystal's structure and ground state.", "The crystal's relaxation began in space group Cmcm with 8 atoms in the primitive cell, and didn't keep that symmetry.", "Against the structure on which the magnetic orders were first compared, the lowest one's relaxation strains the crystal by up to 1.6% and shifts atoms by up to 0.12 Å."]}, "run_times": {"this_property": ["The learned potential PET-OMat, first guess at the structure, which DFT may not use (16 atoms): 7 s on 4 vCPUs (Intel Xeon).", "The learned potential PET-OMat, screening and relaxations of candidate slabs, 3 runs (at most 96 atoms): from 45 s (1 face) to 2.8 min (14 faces) on 16 vCPUs (AMD EPYC), summing to 4.5 min.", "r²SCAN relaxation in a fixed cell, 4 runs (32 atoms, spin-polarised, cell with vacuum): from 2.0 min (33 k-points, 6 steps) to 3.6 min (44 k-points, 6 steps) on 16 vCPUs (AMD EPYC), summing to 11 min.", "r²SCAN single point, 7 runs (spin-polarised): from 86 s (32 atoms, 85 k-points, cell with vacuum) to 3.3 min (32 atoms, 102 k-points, cell with vacuum) on 16 vCPUs (AMD EPYC), summing to 16 min.", "Together these used 8.3 vCPU-hours.", "These runs were for 4 cuts of its faces together."]}}